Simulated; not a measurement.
{"property": "capture of carriers at a defect's level", "host": "3C-SiC", "formula": "SiC", "space_group": "F-43m", "defect": "Mo on a site of Si", "symbol": "Mo_Si", "level": "(+2/+1)", "series": ["Capture at the levels of Mo_Si in 3C-SiC", "Capture at the (+2/+1) level of Mo_Si in 3C-SiC, alone and with a neighbouring defect", "Capture at the (+2/+1) level of defects on a site of Si in 3C-SiC", "Capture at the (+2/+1) level of Mo on a group-IV site, in several hosts"], "method": "Every value is calculated by DFT, and not measured, in our plane-wave PAW DFT code. Each is under its method's name: the screened hybrid HSE06; DD-r²SCAN, which is r²SCAN with a share of 1/ε∞ = 0.153 of unscreened exact exchange; the middle-range hybrid HISS; or plain r²SCAN, whose gap is too narrow. The cell has 216 sites, on r²SCAN's lattice, with a shifted 2×2×2 k-mesh and smooth cutoffs centred on 390 eV (HSE06 and HISS) and 450 eV (DD-r²SCAN and r²SCAN). Each charge's start came from a search of many sites, shapes and spins in r²SCAN and HSE06. HSE06 relaxed those starts. To find two states that a downhill path joins, one charge's structure is then given the other charge and relaxed. Each method relaxed both states at those spins, and followed each along the line through the minima, with closed shells kept unpolarised. Lower electronic states were searched for at both minima's structures, and not at the other points. The points take a looser SCF tolerance than the default, which moved a test's energy by under 0.2 meV. Where the carrier leaves its orbital on the defect, the difference of the two curves is extended as a straight line. Levels have Kumagai and Oba's correction (Phys. Rev. B 89, 195205), and count from that method's own band edges. The ions beyond the cell are added, as a second vibration that a point charge displaces, to the relaxation energies, Huang–Rhys factors, light, barriers and cross-sections. Cross-sections follow Alkauskas, Yan and Van de Walle (Phys. Rev. B 90, 075202), on each method's anharmonic curves. All take HSE06's electron–phonon coupling with the bands within 26 meV of the edge, uncorrected for the cell's charge, and a point charge's Sommerfeld factor at HSE06's harmonic mean mass. That analysis is by our own code. There is no spin–orbit coupling, dispersion term, vibrational entropy or narrowing of the gap by vibrations.", "lab_check": {"result": "This kind missed most of the marks that were set before it was compared with measurements. Only its levels passed. The figures are HSE06's, mostly for Si, Ge and GaN, and no gate oxide or silicon nitride was checked.", "levels": "Passed in HSE06 and DD-r²SCAN, and missed in the other two. 55 of 57 were found, and missed by 0.13 eV on average (10% of the gap), and by up to 0.67. DD-r²SCAN's missed by 0.13, HISS's by 0.18 and r²SCAN's by 0.28. Differences within a host missed by 0.14 eV, which is 90% of their mean size, though those over 0.2 eV had the right sign in 93% of pairs. The only three in oxides (Ga₂O₃ and ZnO) were all about 0.4 eV too shallow (34 to 71% of their depth). HSE06's gaps of GaN and AlN are 8% too narrow, and the other hybrids' 5 to 16% too wide. Oxides' gaps may be further off.", "relaxation_energies": "Missed. 20 were too large by 0.17 eV on average (53% of the measured mean), as an offset and not a factor, and the other hybrids' were larger still. In GaN about 0.07 eV of that comes from how the measured ones are defined. Changes within a host were good to 28%, and those over 0.1 eV had the right sign in 96% of pairs. Ten phonon energies were 37% too low, largely as they leave out the ions beyond the cell.", "light": "Missed. All 16 energies were too low, by 0.45 eV on average (17%; DD-r²SCAN's missed by 12% and HISS's by 11%) and by up to 1.3 in ZnO, though changes over 0.2 eV within a host all had the right sign. Ten widths in GaN were within 11% on average, but their order was unreliable.", "cross_sections": "Missed badly. 30 of 44 got a value. The 16 that release under three times their relaxation energy were off by a median factor of 10, and by up to 10⁵. The other 14 were off by a median factor of about 6,000, and by up to 10¹⁰ or more, nearly all too low, as were all 7 at attractive centres.", "barriers": "Missed. The cross-sections' own had a value for only 11, which missed by 0.02 eV on average, or as much as their size. Of the 16 classical barriers on the curves, 8 were under 0.1 eV, and the rest were 0.12 to 2.3 eV. So a high barrier or a small cross-section here doesn't show that the real capture is slow."}, "known_error": "A random sample, of 69 levels of 25 defects, was repeated in HSE06 in a cell about twice as large, at one k-point. In gaps over 2 eV the levels moved by 0.3% of the gap on average, the relaxation energies by 1.5% of their mean and the barriers by 5% of theirs. In narrower gaps those were 1.3%, 7% and 27%, the last mostly in a few cases. Cross-sections typically moved under twofold, but at worst by over 10⁵ (in Ge). By the later, fuller set of those repeats, about one in nine distances between the minima, and one in seven Huang–Rhys factors, moved by 10% or more. Searching 26 crossings in all coordinates changed their barriers by about 20% of their mean, and lowered 5 by over 0.1 eV. In a small cell, VASP's HSE06 repeated 172 sums of the two relaxation energies to 0.3% of their mean in the wider gaps, and to 0.5% in the narrower. In one more it ended in another electronic state, and was 55% higher. A barrier that rests on an extended curve is rough. Searching 47 defects again, with three times the random moves, found a state that was over 0.1 eV lower at 5 of their 154 stable charges (3%), all in oxides.", "definitions": "Q is the mass-weighted distance along the straight line from the higher charge's minimum (x = 0) to the lower's (x = 1). A charge's relaxation energy is its energy at the other's structure above its own minimum. Its phonon energy is from the cell's curvature along Q about that minimum, and its Huang–Rhys factor counts the phonons in its relaxation. A barrier on the curves is the least classical energy at which the two states meet, with the carrier at its band's edge. Tunnelling or a crossing off the line can make a real activation energy far lower, and a repulsive centre's field adds to it. Marcus's is (released − λ)²/4λ, for the mean relaxation energy λ, where the two are within twofold. A capture is inverted if it releases more than the final charge's relaxation energy. Light's energies are vertical ones, between the level and that band's edge. They're given where they lie in the gap and both charges keep the carrier on the defect, and don't show that it glows. A width is at half height, for a Gaussian. It takes one vibration along the line for all those in the cell, and so is narrower than they would give wherever soft and stiff ones both take part. A cross-section is for direct capture by many phonons alone, into one final structure, and is the coefficient over √(3kT/m), with the density-of-states mass. It leaves out capture through excited or hydrogen-like states, other vibrations, Auger capture and light, so a real one can be far larger. The carrier is taken to be in its band, though many oxides trap holes by themselves. A host's atom between the sites, with an empty site beside it, has sometimes just swung aside by about 1 Å, with its bonds whole. A small v is a vacancy.", "band_gap_eV": {"HSE06": 2.23, "DD-r²SCAN": 2.6, "HISS": 2.75, "r²SCAN": 1.72}, "level_above_valence_band_eV": {"HSE06": 0.63, "DD-r²SCAN": 0.72, "HISS": 0.67, "r²SCAN": 0.39}, "distance_between_the_minima_u½Å": {"HSE06": 0.58, "DD-r²SCAN": 0.58, "HISS": 0.61, "r²SCAN": 0.55}, "longest_move_of_an_atom_Å": {"HSE06": 0.05, "DD-r²SCAN": 0.05, "HISS": 0.05, "r²SCAN": 0.05}, "part_of_each_relaxation_energy_from_ions_beyond_the_cell_eV": 0.08, "states": [{"charge": 2, "net_spin_μB": 0, "structure_in_HSE06": "One Mo lies on a 4-fold site of Si, with 4 C at 1.94 Å.", "relaxation_energy_eV": {"HSE06": 0.33, "DD-r²SCAN": 0.33, "HISS": 0.37, "r²SCAN": 0.29}, "phonon_energy_meV": {"HSE06": 79, "DD-r²SCAN": 79, "HISS": 82, "r²SCAN": 77}, "Huang_Rhys_factor": {"HSE06": 3.8, "DD-r²SCAN": 3.9, "HISS": 4.2, "r²SCAN": 3.4}}, {"charge": 1, "net_spin_μB": 1, "structure_in_HSE06": "One Mo lies on a 4-fold site of Si, with 4 C at 1.98 Å.", "relaxation_energy_eV": {"HSE06": 0.33, "DD-r²SCAN": 0.34, "HISS": 0.38, "r²SCAN": 0.3}, "phonon_energy_meV": {"HSE06": 79, "DD-r²SCAN": 79, "HISS": 81, "r²SCAN": 77}, "Huang_Rhys_factor": {"HSE06": 3.9, "DD-r²SCAN": 3.9, "HISS": 4.3, "r²SCAN": 3.5}}], "electron_capture": {"reaction": "Mo_Si(+2) + e⁻ → Mo_Si(+1)", "centre": "attractive", "energy_released_eV": {"HSE06": 1.6, "DD-r²SCAN": 1.88, "HISS": 2.08, "r²SCAN": 1.33}, "barrier_rests_on_an_extended_curve_in": "HSE06, DD-r²SCAN, HISS and r²SCAN", "Marcus's_barrier_eV": {"HSE06": 1.22, "DD-r²SCAN": 1.78, "HISS": 1.95, "r²SCAN": 0.91}, "emitted_light_eV": {"HSE06": 1.27, "DD-r²SCAN": 1.54, "HISS": 1.7, "r²SCAN": 1.03}, "its_width_at_0_K_eV": {"HSE06": 0.4, "DD-r²SCAN": 0.41, "HISS": 0.43, "r²SCAN": 0.38}, "absorbed_light_that_frees_the_carrier_eV": {"HSE06": 1.93, "DD-r²SCAN": 2.21, "HISS": 2.45, "r²SCAN": 1.63}, "doubts_on_the_cross_section": "In HSE06 the capture releases over three times its relaxation energy, where one vibration gives far too little, and other routes usually take over. The coupling along the line is very weak, as it is where symmetry forbids it, so other vibrations, or a band just past the edge, may carry the capture. An attractive centre often captures much faster through its hydrogen-like states.", "direct_multiphonon_cross_section_at_300_K_cm²": {"HSE06": "under 1e-24", "DD-r²SCAN": "under 1e-24", "HISS": "under 1e-24", "r²SCAN": 1.1e-23}, "in_HSE06": {"coupling_eV_per_u½Å": 0.0001, "coupling_taken_at": "Mo_Si(+1)", "Sommerfeld_factor_at_300_K": 18.0}}, "hole_capture": {"reaction": "Mo_Si(+1) + h⁺ → Mo_Si(+2)", "centre": "repulsive", "energy_released_eV": {"HSE06": 0.63, "DD-r²SCAN": 0.72, "HISS": 0.67, "r²SCAN": 0.39}, "barrier_on_the_curves_eV": {"HSE06": 0.07, "HISS": 0.06, "r²SCAN": 0.01}, "Marcus's_barrier_eV": {"HSE06": 0.07, "DD-r²SCAN": 0.11, "HISS": 0.06, "r²SCAN": 0.01}, "emitted_light_eV": {"HSE06": 0.3, "DD-r²SCAN": 0.39, "HISS": 0.3, "r²SCAN": 0.1}, "absorbed_light_that_frees_the_carrier_eV": {"HSE06": 0.96, "DD-r²SCAN": 1.06, "HISS": 1.05, "r²SCAN": 0.69}, "doubts_on_the_cross_section": "The coupling along the line is very weak, as it is where symmetry forbids it, so other vibrations, or a band just past the edge, may carry the capture. The coupling is that of one of several orbitals of nearly the same energy, so the carrier's own may differ.", "direct_multiphonon_cross_section_at_300_K_cm²": {"HSE06": 3.5e-24, "DD-r²SCAN": 1.9e-24, "HISS": 3.8e-24, "r²SCAN": 7.2e-24}, "its_range_among_the_hybrids_in_decades": 0.3, "in_HSE06": {"coupling_eV_per_u½Å": 0.0, "coupling_taken_at": "Mo_Si(+2)", "Sommerfeld_factor_at_300_K": 0.0067, "coefficient_at_300_K_cm³_per_s": 3.1e-17, "cross_section_cm²": {"150 K": "under 1e-24", "450 K": 7.5e-24}, "its_activation_energy_near_300_K_eV": 0.05}}, "agreement_between_methods": {"the_level_lies": {"in the gap's lower half": "HSE06, DD-r²SCAN, HISS and r²SCAN"}, "the_lower_barrier_on_the_curves_is": {"the hole's": "HSE06, DD-r²SCAN, HISS and r²SCAN"}, "the_electron's_capture_is": {"inverted": "HSE06, DD-r²SCAN, HISS and r²SCAN"}, "the_hole's_capture_is": {"inverted": "HSE06, DD-r²SCAN, HISS and r²SCAN"}, "range_of_λ_among_the_hybrids_as_percent_of_its_mean": 12}, "atoms_in_HSE06": {"orbital_that_takes_the_carrier": "By Löwdin's projections at x = 0.5 and one k-point, which can make like atoms differ, it has 65% on Mo1 (mostly d), and 2% on the half of the atoms that is furthest from the defect.", "bonds_and_near_distances_that_change_most_Å_from_+2_to_+1": ["C4–Mo1 1.942 → 1.984", "C3–Mo1 1.942 → 1.984", "C2–Mo1 1.942 → 1.984", "C1–Mo1 1.942 → 1.984", "Si2–C4 1.932 → 1.894", "C3–Si1 1.932 → 1.894"], "columns": "atom | place at x = 0, in Å from the defect's middle | move to x = 1, in Å | moments at x = 0 and 1, in μB | Bader charges likewise", "nearest_atoms": ["Mo1 | 0.00 0.00 0.00 | 0.00 0.00 0.00 | 0.00 0.75 | 1.78 1.65", "C1 | -1.12 -1.12 1.12 | -0.05 -0.01 0.01 | 0.00 0.02 | -2.28 -2.40", "C2 | 1.12 -1.12 -1.12 | 0.04 -0.01 -0.01 | 0.00 0.02 | -2.28 -2.40", "C3 | 1.12 1.12 1.12 | 0.05 0.01 0.01 | 0.00 0.02 | -2.28 -2.40", "C4 | -1.12 1.12 -1.12 | -0.05 0.01 -0.01 | 0.00 0.02 | -2.28 -2.40", "Si1 | 2.22 2.22 -0.03 | 0.00 -0.01 0.01 | 0.00 0.01 | 2.85 2.85", "Si2 | -2.22 2.22 0.03 | 0.00 -0.01 -0.01 | 0.00 0.01 | 2.85 2.85"]}, "curves_in_HSE06": {"columns": "x | Q in u½Å | the cell's energy in eV above its own minimum, of Mo_Si(+2) | of Mo_Si(+1). Brackets mark a point that the curve leaves out, as one charge's electrons are changing their state there or before it, and a dash one that wasn't obtained.", "points": ["-3.15 | -1.84 | 2.604 | –", "-2.32 | -1.35 | 1.404 | –", "-1.53 | -0.89 | 0.604 | –", "-0.75 | -0.44 | 0.142 | (0.707)", "0.00 | 0.00 | 0.000 | 0.251", "0.25 | 0.15 | 0.016 | 0.141", "0.50 | 0.29 | 0.063 | 0.063", "0.75 | 0.44 | 0.141 | 0.016", "1.00 | 0.58 | 0.249 | 0.000", "1.75 | 1.02 | 0.753 | 0.140", "2.55 | 1.49 | 1.584 | 0.599", "3.37 | 1.96 | 2.734 | 1.399", "4.23 | 2.47 | 4.258 | 2.599"]}, "host_crystal": {"primitive_cell_Å": ["2.1783 -2.1783 0.0000", "-2.1783 0.0000 -2.1783", "2.1783 2.1783 0.0000"], "supercell_matrix": [[-3, 0, 3], [-3, 0, -3], [-3, -6, -3]], "nearest_image_Å": 13.1, "means_over_directions_in_r²SCAN": {"optical_permittivity": 6.55, "static_permittivity": 9.86, "mean_longitudinal_optical_phonon_meV": 121}, "masses_of_one_band_and_valley_in_HSE06": {"electron": {"density_of_states": 0.32, "harmonic_mean": 0.28}, "hole": {"density_of_states": 1.7, "harmonic_mean": 0.46}}}, "run_times": ["HSE06 relaxation and search for lower electronic states in our DFT code, 3 runs (216 atoms): 36 to 45 s each on one H100.", "HSE06 in our DFT code: both charges' relaxations, the points of both curves, and the searches for lower electronic states (216 atoms): 336 s on one H100.", "HSE06 relaxation of the perfect supercell, and band edges in the primitive cell, in our DFT code (216 atoms): 14 s on one H200.", "HSE06 electron–phonon couplings with the band edges in our DFT code (216 atoms): 184 s on one H100.", "DD-r²SCAN in our DFT code: both charges' relaxations, the points of both curves, and the searches for lower electronic states (216 atoms): 453 s on one H100.", "DD-r²SCAN relaxation of the perfect supercell, and band edges in the primitive cell, in our DFT code (216 atoms): 15 s on one H100.", "HISS in our DFT code: both charges' relaxations, the points of both curves, and the searches for lower electronic states (216 atoms): 356 s on one H100.", "HISS relaxation of the perfect supercell, and band edges in the primitive cell, in our DFT code (216 atoms): 27 s on one H200.", "r²SCAN in our DFT code: both charges' relaxations, the points of both curves, and the searches for lower electronic states (216 atoms): 1,728 s on 32 vCPUs (Intel Xeon 6975P-C).", "r²SCAN relaxation of the perfect supercell, and band edges in the primitive cell, in our DFT code (216 atoms): 50 s on 32 vCPUs (AMD EPYC 9755)."]}